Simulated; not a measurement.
{"formula": "Sr2Pd3GaSn4", "space_group": "P-4m2", "property": "orbital make-up of the electronic states", "method": {"name": "r²SCAN, with Löwdin's projections of the states", "program": "our DFT code", "known_error": "In our tests on 61 crystals, our DFT code and VASP agreed within 0.05 eV on a centre and 1 point on a share nine times in ten, but another choice of orbitals often changes a share by 10 to 60% of itself, and typically moves a centre by 0.1 eV, or by 0.3 for an early metal's d and 0.7 for a metal's p."}, "notes": ["Our DFT code projects the states on free atoms' orbitals, made orthogonal by Löwdin's method, and our own script averages over energy, so counts and shares are approximate.", "A shell's centre is the mean energy of the middle 80% of its filled states, over all its element's atoms, and its marks are the means around their 10% and 90% points. Its count includes its share of the bonds, so a formally empty shell has one too.", "Energies are from the Fermi level, and states are counted down to −12 eV, or −17 for Ga 4s, Ga 4p, Sn 5s and Sn 5p. A shell may have gaps between its marks, so its centre is a mean and needn't be a level. Weight in a distant band can pull a mark far out, and the centre too.", "Densities of states are of both spins, and are converged to about 5%, except beside narrow peaks and in dips. Those at the Fermi level are averaged over about 0.1 eV, so beside a steep edge they take in its tail.", "The rest of the states lies in shells that aren't named, such as most elements' outer s, or in no orbital, as between the atoms. Most metals' empty p shells aren't projected on, so their neighbours' counts and shares take in part of that weight.", "The empty d shell of Sr is projected on for the shares, and not for the counts.", "The d shell of Sr is wide enough to take in part of the neighbours' states, so its weight at the Fermi level can be too high.", "These states are calculated without spin–orbit coupling, which would split Sn 5p."], "values": {"filled_shells": {"Pd 4d": {"electrons_per_atom": 9.4, "centre_eV": -3.22, "lower_mark_eV": -4.5, "upper_mark_eV": -1.8}, "Ga 4s": {"electrons_per_atom": 1.2, "centre_eV": -6.6, "lower_mark_eV": -9.6, "upper_mark_eV": -1.8}, "Ga 4p": {"electrons_per_atom": 2.3, "centre_eV": -3.59, "lower_mark_eV": -8.1, "upper_mark_eV": -0.8}, "Sn 5s": {"electrons_per_atom": 1.4, "centre_eV": -7.53, "lower_mark_eV": -9.6, "upper_mark_eV": -2.2}, "Sn 5p": {"electrons_per_atom": 2.9, "centre_eV": -2.82, "lower_mark_eV": -6.1, "upper_mark_eV": -0.5}}, "states_at_the_fermi_level_per_eV_per_atom": 0.39, "mean_states_per_eV_per_atom_in_ranges_from_the_fermi_level": {"−1.5 to 0 eV": 0.48, "−0.3 to 0 eV": 0.42, "0 to 0.3 eV": 0.37, "0 to 1.5 eV": 0.34}, "shares_at_the_fermi_level_percent": {"Sn 5p": 45, "Sr 4d": 18, "Pd 4d": 17, "Sn 5s": 6, "Ga 4p": 5, "Ga 4s": 2, "the rest": 7}, "states_at_the_fermi_level_per_eV_per_atom_of_its_element": {"Sr 4d": 0.35, "Pd 4d": 0.23, "Ga 4s": 0.066, "Ga 4p": 0.2, "Sn 5s": 0.057, "Sn 5p": 0.44}}, "structure": {"cell": {"a": 4.571, "c": 11.26}, "sites": [["Sr", "2g", 0, 0.5, 0.2487], ["Pd", "1a", 0, 0, 0], ["Pd", "2g", 0, 0.5, 0.6288], ["Ga", "1b", 0.5, 0.5, 0], ["Sn", "1c", 0.5, 0.5, 0.5], ["Sn", "1d", 0, 0, 0.5], ["Sn", "2g", 0, 0.5, 0.8646]], "relaxed_in": "r²SCAN", "starting_structure": "a calculated one from the Alexandria database"}, "ground_state": {"method": "r²SCAN", "program": "our DFT code", "energy_above_hull_meV_per_atom": 35, "magnetic_order": "none"}, "notes_on_the_results": {"notes": ["Within 1.5 eV of the Fermi level the density of states, per eV and atom and averaged over about 0.1 eV, is highest (0.59) at −0.75 eV. Within 1.5 eV of the Fermi level it is lowest (0.22) at +1.40 eV."]}, "run_times": {"this_property": ["Our DFT code, r²SCAN single point with density of states, 2 runs (10 atoms, 256 k-points, 1,350-point k-mesh for the density of states): 40 to 47 s each on 16 vCPUs (AMD EPYC).", "Of these, the runs added for the analysis of the shells (methods run: r²SCAN) used 11 vCPU-minutes.", "Of these, the runs added for the analysis of the Fermi level (methods run: r²SCAN) used 13 vCPU-minutes.", "A calculation may also rest on runs that weren't added for it."]}}